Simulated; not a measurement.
{"formula": "Rb2K2F5", "space_group": "Cmce", "property": "magnetocrystalline anisotropy and orbital moments", "method": {"name": "r²SCAN with spin–orbit coupling, by second variation with a local stand-in for r²SCAN's exchange–correlation kernel in the spins' response", "program": "dft", "known_error": "On 20 ferromagnetic metals in our tests, given their measured structures and orders, it had the measured easy direction for 15 and the anisotropy constant within a factor of two for 10, but another order can reverse its sign."}, "notes": ["These values belong to the calculated collinear order, which may well not be the real one, and another order would have others.", "The finest k-mesh has 1,296 points, with 190 empty bands and a smearing of 0.1 eV.", "An element's sites are numbered as they come in the structure.", "The remaining notes are on the crystal's structure and ground state.", "r²SCAN can give a metal moments that are too large, or that the real one lacks, and can choose the wrong order."], "caution": "The crystal's structure or ground state is in some doubt; see the notes after the results.", "structure": {"cell": {"a": 13.905, "b": 7.055, "c": 7.077}, "sites": [["Rb", "8d", 0.1939, 0, 0], ["K", "8f", 0, 0.1633, 0.3367], ["F", "4a", 0, 0, 0], ["F", "16g", 0.1293, 0.1346, 0.6346]], "relaxed_in": "r²SCAN", "starting_structure": "a calculated one from the Alexandria database"}, "values": {"anisotropy_constant_MJ_per_m3": null}, "ground_state": {"method": "r²SCAN", "program": "dft", "energy_above_hull_meV_per_atom": 55, "magnetic_order": "ferromagnetic", "kind_of_order_is_decided_in_this_method": false}, "notes_on_the_results": {"notes": ["None of the figures below is given as a value, since it is an oxide or a halide that comes out as a metal, which is often false and then spoils the anisotropy.", "Spin–orbit coupling is added to the collinear state by second variation. In r²SCAN the spin moments within atomic spheres are F1 0.08, F2 0.23 μB. The net spin moment gives μ₀M = 0.07 T.", "The easiest direction comes out as c. Spins along b cost 0.0034 meV per magnetic atom more, and along a, the hardest, 0.0173. The barrier between the first two is K = 0.0124 MJ/m³, to within about 0.0238 from the k-points and their smearing.", "Orbital moments within atomic spheres, in second variation, with the spins along c and then along b, and positive where parallel to the atom's spin: F1 0.010 and 0.010; F2 0.005 and 0.005 μB.", "The remaining notes are on the crystal's structure and ground state.", "The magnetic order is undecided, since the lowest states are too close to rank with confidence.", "The crystal's carriers and moments are those of holes in its anions' p bands. A functional without exact exchange spreads such holes too far, and so can a hybrid on the same symmetric structure. A real crystal would probably trap them, on single anions or in bonds between two, and not be a magnetic metal."]}, "run_times": {"this_property": ["r²SCAN single point with force-theorem magnetic anisotropy, 2 runs (18 atoms, 162 k-points, spin-polarised): 81 s and 6.3 min (1,296-point k-mesh for the non-self-consistent bands) on 16 vCPUs (Intel Xeon).", "pymatgen, Ewald sums of magnetic dipoles: 1 s on 4 vCPUs (AMD EPYC).", "Together these used 2.0 vCPU-hours."]}}